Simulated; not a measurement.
{"series": "Capture at the levels of v_Si–O_i in SiGe, ordered as zinc blende (the real alloy is random)", "what_changes": "the charge", "about": "These values are gathered from the members' own records, and the series may have further members that aren't given here. A pair of members is compared in the methods that have both. The methods disagree on it if two put it in opposite orders, each by more than any stated margin, and it's otherwise too close to tell if one is within that margin. Signs are counted likewise. A percentage is null where the mean size is within the margin. Agreement between methods doesn't show that they're right.", "quantities": [{"quantity": "the level above the valence band, in eV", "methods_and_checks": ["DFT, in supercells of 120 to 224 sites, with the screened hybrid HSE06, r²SCAN with 1/ε∞ of exact exchange (DD-r²SCAN), the middle-range hybrid HISS and plain r²SCAN. Each has its own band edges and its own curves, along the line between the two charges' minima. A small v is a vacancy. HSE06's levels passed their lab check, missing 55 measured ones, mostly in Si, Ge and GaN, by 0.13 eV on average (10% of the gap), while HISS's and r²SCAN's failed it. HSE06's differences within a host missed by 0.14 eV, nearly their own mean size, its only three in oxides were about 0.4 eV too shallow, and no gate oxide or silicon nitride was checked."], "members": [{"member": "(0/-1)", "note": "Its own record has further notes. The search for starts, in HSE06 or r²SCAN, met a state well under its own lowest v_Si–O_i(0), at this charge or another, in which the host had rearranged further or another defect had formed. That state wasn't taken as a start. The search for starts, in HSE06 or r²SCAN, met a state well under its own lowest v_Si–O_i(-1), at this charge or another, in which the host had rearranged further or another defect had formed. That state wasn't taken as a start.", "HSE06": 0.51, "DD-r²SCAN": 0.46, "HISS": 0.65, "r²SCAN": 0.33}, {"member": "(-1/-2)", "note": "Its own record has further notes. The search for starts, in HSE06 or r²SCAN, met a state well under its own lowest v_Si–O_i(-1), at this charge or another, in which the host had rearranged further or another defect had formed. That state wasn't taken as a start. The search for starts, in HSE06 or r²SCAN, met a state well under its own lowest v_Si–O_i(-2), at this charge or another, in which the host had rearranged further or another defect had formed. That state wasn't taken as a start.", "HSE06": 0.86, "DD-r²SCAN": 0.87, "HISS": 1.1, "r²SCAN": 0.69}], "agreement": {"margin": 0.03, "all methods": {"on_each_member's_sign": {"agree": 2, "disagree": 0}, "on_each_pair's_order": {"disagree": 0}}, "DD-r²SCAN against HSE06": {"on_each_member's_sign": {"agree": 2, "disagree": 0}, "on_each_pair's_order": {"disagree": 0}, "mean_difference": -0.02, "mean_absolute_difference_as_percent_of_the_mean_size": 4.4, "mean_absolute_difference_in_changes_between_members_as_percent_of_their_mean_size": 17.1}, "HISS against HSE06": {"on_each_member's_sign": {"agree": 2, "disagree": 0}, "on_each_pair's_order": {"disagree": 0}, "mean_difference": 0.19, "mean_absolute_difference_as_percent_of_the_mean_size": 27.7, "mean_absolute_difference_in_changes_between_members_as_percent_of_their_mean_size": 28.6}, "r²SCAN against HSE06": {"on_each_member's_sign": {"agree": 2, "disagree": 0}, "on_each_pair's_order": {"disagree": 0}, "mean_difference": -0.175, "mean_absolute_difference_as_percent_of_the_mean_size": 25.5, "mean_absolute_difference_in_changes_between_members_as_percent_of_their_mean_size": 2.9}}}, {"quantity": "the mean of the two charges' relaxation energies, in eV", "methods_and_checks": ["DFT, in supercells of 120 to 224 sites, with the screened hybrid HSE06, r²SCAN with 1/ε∞ of exact exchange (DD-r²SCAN), the middle-range hybrid HISS and plain r²SCAN. Each has its own band edges and its own curves, along the line between the two charges' minima. A small v is a vacancy. These missed their lab check: 20 in HSE06, mostly in GaN, were too large by 0.17 eV on average (53% of their mean), as an offset and not a factor, though changes within a host were good to 28%."], "members": [{"member": "(0/-1)", "note": "Its own record has further notes.", "HSE06": 0.13, "DD-r²SCAN": 0.11, "HISS": 0.14, "r²SCAN": 0.08}, {"member": "(-1/-2)", "note": "Its own record has further notes.", "HSE06": 0.15, "DD-r²SCAN": 0.14, "HISS": 0.16, "r²SCAN": 0.12}], "agreement": {"margin": 0.03, "all methods": {"on_each_member's_sign": {"agree": 2, "disagree": 0}, "on_each_pair's_order": {"agree": 0, "disagree": 0}}, "DD-r²SCAN against HSE06": {"on_each_member's_sign": {"agree": 2, "disagree": 0}, "on_each_pair's_order": {"agree": 0, "disagree": 0}, "mean_difference": -0.015, "mean_absolute_difference_as_percent_of_the_mean_size": 10.7, "mean_absolute_difference_in_changes_between_members_as_percent_of_their_mean_size": null}, "HISS against HSE06": {"on_each_member's_sign": {"agree": 2, "disagree": 0}, "on_each_pair's_order": {"agree": 0, "disagree": 0}, "mean_difference": 0.01, "mean_absolute_difference_as_percent_of_the_mean_size": 7.1, "mean_absolute_difference_in_changes_between_members_as_percent_of_their_mean_size": null}, "r²SCAN against HSE06": {"on_each_member's_sign": {"agree": 2, "disagree": 0}, "on_each_pair's_order": {"agree": 0, "disagree": 0}, "mean_difference": -0.04, "mean_absolute_difference_as_percent_of_the_mean_size": 28.6, "mean_absolute_difference_in_changes_between_members_as_percent_of_their_mean_size": null}}}, {"quantity": "the classical barrier to capturing an electron, in eV, where the level is in the gap and the curves give one under 2.5", "methods_and_checks": ["DFT, in supercells of 120 to 224 sites, with the screened hybrid HSE06, r²SCAN with 1/ε∞ of exact exchange (DD-r²SCAN), the middle-range hybrid HISS and plain r²SCAN. Each has its own band edges and its own curves, along the line between the two charges' minima. A small v is a vacancy. These missed their lab check: half of 16 in HSE06 were 0.12 to 2.3 eV where the measured activation energy is under 0.09, so a high one doesn't show that the real capture is slow."], "members": [{"member": "(0/-1)", "note": "Its own record has further notes. HSE06's, DD-r²SCAN's and r²SCAN's rest on an extended curve."}, {"member": "(-1/-2)", "note": "Its own record has further notes.", "HSE06": 0.01, "DD-r²SCAN": 0.01, "HISS": 0.01, "r²SCAN": 0.0}]}]}